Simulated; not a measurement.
{"series": "on hydroxylated monoclinic HfO₂(-111), with 2.3 terminal OH and 2.3 bridging OH per nm²: first MCl₃ binds at O–H and loses Cl as HCl; and in this step the grafted group loses Cl as HCl to another O–H", "what_changes": "the central atom M", "about": "These values are gathered from the members' own records, and the series may have further members that aren't given here. A pair of members is compared in the methods that have both. The methods disagree on it if two put it in opposite orders, each by more than any stated margin, and it's otherwise too close to tell if one is within that margin. Signs are counted likewise. A percentage is null where the mean size is within the margin. Agreement between methods doesn't show that they're right.", "quantities": [{"quantity": "the barrier from the lowest earlier minimum on the surface to the saddle, in eV", "methods_and_checks": ["Plane-wave PAW DFT on slabs in VASP 6.6.1, with no zero-point terms. A learned potential proposed the structures, r²SCAN+rVV10 converged them, and any other method is a single point on those. This sort of step missed our check against measurements. Against 4 measured apparent activation energies, of silanes with silica's OH and of water with Al–CH₃, with zero-point terms added, r²SCAN+rVV10 was off by 0.27 eV on average (31% of their mean size), and too low in 2. On the same structures the error was 0.26 eV (30%) in HSE06-D3(BJ), 0.28 eV (33%) in rev-vdW-DF2, 0.48 eV (56%) in RPBE. Of 5 differences over 0.3 eV between those cases, r²SCAN+rVV10 had the right sign in 3, and was off by 0.45 eV (55%) on average. One reference was measured in supercritical CO₂, and one is our slope through two measured rates. No barrier of a metal precursor, or on a nitride, was checked. As a rough test of energies, one molecule's ligand exchanges in r²SCAN+rVV10 released this share of a whole cycle's measured heat, which includes the film's condensation: 72% for Al₂O₃. These checks, and any counts of repeated searches, are from calculations in our DFT code, another code. On our DFT code's structures for 81 cases, VASP's barriers and energies differed from that code's by a mean 0.016 eV in r²SCAN+rVV10 (1.4% of their mean size), by 0.009 eV or less in HSE06-D3(BJ) and RPBE (under 1%), and by 0.031 eV in rev-vdW-DF2 (3%). In the 38 quickest of 64 cases that were repeated whole, r²SCAN+rVV10's values differed by a median 0.013 eV (1%). But three of those searches ended with another path or site, and had values up to fourfold, or 1.5 eV, apart. RPBE has no dispersion term, so can put a state that dispersion binds, as it does a large adsorbed molecule, far too high. The methods' agreement is therefore also counted without it."], "agreement": {"margin": 0.03, "all methods but RPBE": {"on_each_pair's_order": {"agree": 1, "disagree": 0}}, "all methods": {"on_each_pair's_order": {"agree": 0, "disagree": 1}}, "HSE06-D3(BJ) against r²SCAN+rVV10": {"on_each_pair's_order": {"agree": 1, "disagree": 0}, "mean_difference": -0.03, "mean_absolute_difference_as_percent_of_the_mean_size": 1.5}, "rev-vdW-DF2 against r²SCAN+rVV10": {"on_each_pair's_order": {"agree": 1, "disagree": 0}, "mean_difference": -0.15, "mean_absolute_difference_as_percent_of_the_mean_size": 7.7}, "RPBE against r²SCAN+rVV10": {"on_each_pair's_order": {"agree": 0, "disagree": 1}, "mean_difference": -0.41, "mean_absolute_difference_as_percent_of_the_mean_size": 21.0}}}, {"quantity": "the largest rise on the whole way from the reactants to the products, any desorption included, in eV", "methods_and_checks": ["Plane-wave PAW DFT on slabs in VASP 6.6.1, with no zero-point terms. A learned potential proposed the structures, r²SCAN+rVV10 converged them, and any other method is a single point on those. This sort of step missed our check against measurements. Against 4 measured apparent activation energies, of silanes with silica's OH and of water with Al–CH₃, with zero-point terms added, r²SCAN+rVV10 was off by 0.27 eV on average (31% of their mean size), and too low in 2. On the same structures the error was 0.26 eV (30%) in HSE06-D3(BJ), 0.28 eV (33%) in rev-vdW-DF2, 0.48 eV (56%) in RPBE. Of 5 differences over 0.3 eV between those cases, r²SCAN+rVV10 had the right sign in 3, and was off by 0.45 eV (55%) on average. One reference was measured in supercritical CO₂, and one is our slope through two measured rates. No barrier of a metal precursor, or on a nitride, was checked. As a rough test of energies, one molecule's ligand exchanges in r²SCAN+rVV10 released this share of a whole cycle's measured heat, which includes the film's condensation: 72% for Al₂O₃. These checks, and any counts of repeated searches, are from calculations in our DFT code, another code. On our DFT code's structures for 81 cases, VASP's barriers and energies differed from that code's by a mean 0.016 eV in r²SCAN+rVV10 (1.4% of their mean size), by 0.009 eV or less in HSE06-D3(BJ) and RPBE (under 1%), and by 0.031 eV in rev-vdW-DF2 (3%). In the 38 quickest of 64 cases that were repeated whole, r²SCAN+rVV10's values differed by a median 0.013 eV (1%). But three of those searches ended with another path or site, and had values up to fourfold, or 1.5 eV, apart. RPBE has no dispersion term, so can put a state that dispersion binds, as it does a large adsorbed molecule, far too high. The methods' agreement is therefore also counted without it."], "agreement": {"margin": 0.03, "all methods but RPBE": {"on_each_pair's_order": {"agree": 1, "disagree": 0}}, "all methods": {"on_each_pair's_order": {"agree": 0, "disagree": 1}}, "HSE06-D3(BJ) against r²SCAN+rVV10": {"on_each_pair's_order": {"agree": 1, "disagree": 0}, "mean_difference": -0.01, "mean_absolute_difference_as_percent_of_the_mean_size": 0.4}, "rev-vdW-DF2 against r²SCAN+rVV10": {"on_each_pair's_order": {"agree": 1, "disagree": 0}, "mean_difference": -0.21, "mean_absolute_difference_as_percent_of_the_mean_size": 8.7}, "RPBE against r²SCAN+rVV10": {"on_each_pair's_order": {"agree": 0, "disagree": 1}, "mean_difference": -0.79, "mean_absolute_difference_as_percent_of_the_mean_size": 32.7}}}, {"quantity": "the reaction energy, in eV"}]}